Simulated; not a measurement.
{"formula": "TlCeCuSe3", "space_group": "Cmcm", "property": "refractive index and optical absorption", "method": {"name": "r²SCAN+rVV10 by independent particles, moved to HSE06's gap, without excitons, local fields, phonons or spin–orbit coupling", "program": "dft", "known_error": "In our tests on 54 crystals with direct gaps over 1.2 eV, it missed the refractive index measured below the gap by 3% on average, while Abbe numbers were about a quarter too high, and absorption near the edge was often only half the measured."}, "notes": ["The onsets share the error of HSE06's gap. In our three tests on gaps that end in an empty f level, HSE06 without spin–orbit coupling lay 0 to 1.1 eV above the measured optical gap.", "The remaining notes are on the crystal's structure and ground state.", "r²SCAN leaves the 4f electron of trivalent Ce at the Fermi level, which can make an insulator a metal. A partly filled 4f shell has several states in r²SCAN, and a calculation can end in one that is up to 0.1 eV per atom above the lowest.", "r²SCAN+rVV10 puts Cu's and Ag's filled d levels too high, so such a compound's gap is typically 0.6 to 1.1 eV too narrow, and can close."], "caution": "Some of these results are doubtful; see the notes after them.", "values": {"refractive_index_at_long_wavelengths": 3.03, "electronic_permittivity": 9.18, "refractive_index_at_589_nm": 3.83, "refractive_index_at_589_nm_by_polarisation": {"along a": 3.96, "along b": 3.32, "along c": 4.18}, "birefringence_at_long_wavelengths": 0.321, "birefringence_at_589_nm": 0.853, "abbe_number": null, "onset_of_direct_absorption_at_1_per_μm_eV": 1.47, "onset_above_band_gap_eV": 0.21, "onset_of_direct_absorption_at_10_per_μm_eV": 1.89, "direct_absorption_at_589_nm_per_μm": 22, "efficiency_of_an_ideal_solar_cell_0.5_μm_thick_by_direct_absorption_percent": 26.5}, "structure": {"cell": {"a": 4.109, "b": 14.154, "c": 10.736}, "sites": [["Tl", "4c", 0, 0.2521, 0.25], ["Ce", "4a", 0, 0, 0], ["Cu", "4c", 0, 0.5349, 0.25], ["Se", "4c", 0, 0.9346, 0.25], ["Se", "8f", 0, 0.3686, 0.564]], "relaxed_in": "r²SCAN+rVV10", "starting_structure": "a calculated one from the Alexandria database"}, "ground_state": {"method": "r²SCAN+rVV10", "program": "dft", "energy_above_hull_meV_per_atom": 0, "magnetic_order": "none"}, "notes_on_the_results": {"notes": ["Every transition is moved up by 0.76 eV, which makes the least direct gap 1.40 eV, as in HSE06. The band gap in HSE06 is 1.26 eV, and without phonons nothing is absorbed between the two.", "The transition across r²SCAN+rVV10's least direct gap, at Γ, is forbidden or nearly so: its Kane energy 2|p|²/m is under 0.01 eV. The first transition at that point whose mean Kane energy is 1 eV or more lies 3.03 eV higher.", "Some polarisation reaches 1 per μm at 1.44 eV, and at 1.64 eV all of them do, a spread of 0.20 eV. By axis, it is first reached at 1.53 eV along a, 1.64 eV along b and 1.44 eV along c.", "Up to 8 eV, the mean ε₂, smoothed by 0.1 eV, has peaks of 8.9 at 2.3 eV and 13 at 4.6 eV.", "Light of 589 nm lies above the direct gap, so the index there is the real part of a complex one, which we haven't tested and which can change fast with the wavelength. The mean index doesn't rise from 656 nm to 486, where it is 3.78 and 3.14, so it has no Abbe number.", "Sunlight (AM1.5G) offers 37.3 mA/cm² above the band gap of 1.26 eV, of which a film 500 nm thick on a mirror, with no reflection at its front, absorbs 30.1 by direct transitions. With only the radiative loss of a perfect absorber with that gap, a film's efficiency would be 26.5%. That is as uncertain as the absorption near the edge.", "The shift exceeds the gap that it corrects, so the strength of the absorption near the edge is uncertain. If p, d or f levels of Tl form a band edge, spin–orbit coupling mixes them, which can brighten a weak or forbidden transition, though not one that parity forbids, and can shrink the spread between polarisations. r²SCAN+rVV10 misplaces the f levels of Ce, so the transitions from or to them are unreliable.", "Spin–orbit coupling, which is left out, narrows the least direct gap by 0.13 eV, and may move the onsets by as much.", "The remaining notes are on the crystal's structure and ground state.", "Its Ce comes out tetravalent, with no moment, which is doubtful in a compound without N, O, F or Cl: in our tests Ce was trivalent in all 30 such compounds that had a gap and a measured structure, though most of their formulas ask for that. So the real crystal, if it exists, may have moments on Ce, and then a narrower gap or none, whatever the method's usual error."]}, "run_times": {"this_property": ["HSE06 single point with band energies (12 atoms, 81 k-points, bands at 7 k-points): 5.4 min on 16 vCPUs (AMD EPYC).", "r²SCAN+rVV10 single point with independent-particle optics (12 atoms, 120 k-points, 60-point k-mesh for the optics, 173 bands, k·p interpolation between the k-points): 79 s on 4 vCPUs (AMD EPYC).", "r²SCAN+rVV10 single point with independent-particle optics (12 atoms, 120 k-points, 1 k-point for the optics, 43 empty bands): 87 s on 4 vCPUs (Intel Xeon).", "Together these used 97 vCPU-minutes."]}}